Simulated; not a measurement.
{"formula": "Na3Mg(CO3)2Cl", "space_group": "Fd-3", "property": "spin–orbit splittings at the band edges", "method": {"name": "r²SCAN with spin–orbit coupling", "program": "dft", "known_error": "In our tests on 11 semiconductors with no atom heavier than tellurium, r²SCAN's split-off energies were typically 5% under the measured ones (in Carrier and Wei, arXiv:cond-mat/0403409), while its gaps are usually too narrow, and its spin splittings have had only one test against measurement (Sakano et al., arXiv:1205.3005)."}, "notes": ["The bands, and so the gap, were made self-consistent with spin–orbit coupling, with no atom moved.", "The crystal has an inversion, which with time reversal keeps every level twofold, so no band's spins are split.", "The remaining notes are on the crystal's structure and ground state.", "The gap in r²SCAN is typically 20 to 30% too narrow, by our tests."], "structure": {"origin_choice": 2, "cell": {"a": 14}, "sites": [["Na", "48f", 0.3981, 0.125, 0.125], ["Mg", "16c", 0, 0, 0], ["C", "32e", 0.2169, 0.2169, 0.2169], ["O", "96g", 0.014, 0.1046, 0.2711], ["Cl", "16d", 0.5, 0.5, 0.5]], "relaxed_in": "r²SCAN", "starting_structure": "a measured one from the Crystallography Open Database"}, "values": {"r²SCAN_gap_without_the_coupling_eV": 4.89, "r²SCAN_gap_with_the_coupling_eV": 4.89, "valence_top_at": "Γ", "conduction_bottom_at": "Γ", "valence_spin_splitting_meV": 0, "valence_spin_splitting_coefficient_α_eV_Å": 0, "conduction_spin_splitting_meV": 0, "conduction_spin_splitting_coefficient_α_eV_Å": 0}, "ground_state": {"method": "r²SCAN", "program": "dft", "energy_above_hull_meV_per_atom": 0, "magnetic_order": "none"}, "notes_on_the_results": {"notes": ["Without the coupling, the valence edge at Γ is a threefold level. With it, the second pair of levels there lies under 1 meV lower than the first, and the third 3.5 meV lower. The closest fit to one threefold level has a split-off energy of 3.5 meV. That doesn't count as a value, since without the coupling another level lies only 8.4 meV beyond it, and may be among those pairs.", "Without the coupling, the conduction edge isn't a threefold level that lies clear of the other bands, so it gets no split-off energy."]}, "run_times": {"this_property": ["r²SCAN+SOC single point with band energies (52 atoms, 16 k-points, with a search for the band edges over many further k-points): 13 s on 16 vCPUs (AMD EPYC)."]}}